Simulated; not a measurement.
{"formula": "MoCrPt6", "space_group": "P4/mmm", "property": "magnetic ground state among collinear orders", "method": {"name": "r²SCAN", "program": "dft", "known_error": "On metals of V to Ni other than oxides and halides in our tests, it told rightly whether a magnet has a net moment or is an antiferromagnet in 82 of 96, made strong magnets' net moments 14% too large on average, and gave moments to 13 of 22 that have no magnetic order. Its competing phases and elements may have used any of our builds. Put on one zero, their energies agreed within 0.13 meV per atom in nine of ten, but about one magnetic run in fifty ended in another state."}, "notes": ["The moments are spins alone, and a site's is that within a sphere whose radius is about 0.4 of its atom's shortest bond.", "A label such as Pt3 counts that element's sites, in the structure's order.", "The values with spin–orbit coupling rest on a further run, with no atom moved and the spins started along c. All the others leave it out.", "The polarisation is averaged over about 0.1 eV.", "Moments that are too large can reverse the polarisation's sign, as they do in iron.", "r²SCAN puts the magnetic metals Cr, Fe and Co too low in energy beside many of their compounds, so one that has been made can seem unstable, most of all where that element is among its competing phases.", "In our tests r²SCAN made most magnetic metals' net moments too large, a few by over half. A weak moment can be several times too large, and even a large one may not be real."], "caution": "Some of these results are doubtful; see the notes after them.", "values": {"magnetic_order": "ferromagnetic", "kind_of_order_is_decided_in_this_method": true, "net_moment_μB_per_formula_unit": 4.66, "magnetisation_T": 0.45, "site_moments_μB": {"Mo": 0.85, "Cr": 3.42, "Pt3": 0.03}, "spin_polarisation_at_fermi_level_percent": 49, "with_spin_orbit": {"sizes_of_spin_moments_μB": {"Mo": 0.82, "Cr": 3.4}, "net_spin_moment_μB_per_formula_unit": 4.61}, "without_it_on_the_same_k_points": {"sizes_of_spin_moments_μB": {"Mo": 0.87, "Cr": 3.4}, "net_spin_moment_μB_per_formula_unit": 4.62}, "list_of_orders": [{"order": "parallel spins", "energy_meV_per_magnetic_atom": 0}, {"order": "spins opposed in none of the Cr–Cr pairs at 3.92 Å and half at 7.87 Å", "energy_meV_per_magnetic_atom": 15.9}, {"order": "spins opposed in none of the Cr–Cr pairs at 3.92 Å and all at 7.87 Å", "energy_meV_per_magnetic_atom": 33}, {"order": "spins opposed in all of the Cr–Cr pairs at 3.92 Å and none at 7.87 Å", "energy_meV_per_magnetic_atom": 57}]}, "structure": {"cell": {"a": 3.919, "c": 7.868}, "sites": [["Mo", "1a", 0, 0, 0], ["Cr", "1b", 0, 0, 0.5], ["Pt", "1c", 0.5, 0.5, 0], ["Pt", "1d", 0.5, 0.5, 0.5], ["Pt", "4i", 0, 0.5, 0.2461]], "relaxed_in": "r²SCAN", "starting_structure": "a calculated one from the Alexandria database"}, "ground_state": {"method": "r²SCAN", "program": "dft", "energy_above_hull_meV_per_atom": 25}, "notes_on_the_results": {"notes": ["By their coarse meshes of k-points, the list's energies can be several meV off.", "This is the lowest state found from eight collinear starts. The list's distances and energies, per Cr, are from rougher runs with fewer k-points, on the structure relaxed from parallel spins. With the two compared states relaxed and with the full k-points, the best other state of short period (spins opposed in none of the pairs at 3.92 Å and all at 7.87 Å) lies 39 meV per Cr higher. An order that turns over less often, as with two layers up and two down, or unevenly, as with one spin in four, lies closer to parallel spins, at +16.4 meV per Cr with the full k-points, but isn't counted as the best other state. The list leaves out further states, from +77 up."]}}